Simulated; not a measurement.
{"formula": "WMnRhIr", "space_group": "Pmmm", "property": "optical response and colour of a metal", "method": {"name": "r²SCAN", "program": "dft", "known_error": "In our tests on 21 metals, its reflectance near 633 nm missed the measured one by 4 percentage points in the median, but by 19 to 28 in copper, TiN and AuAl₂, and in an earlier test by 38 in VN."}, "notes": ["The spectrum is that of independent particles, without local fields or spin–orbit coupling. The free electrons' damping isn't calculated, but taken as 0.1 eV. The transitions between bands are smeared by 0.1 eV, and their lifetimes, which would smooth peaks and dips, are left out.", "A reflectance is a flat surface's at normal incidence, and the colour is that of its mirror reflection in daylight. They and ε are means over polarisations. The film is free-standing and has that mean ε, and the sunlight is AM1.5G. The sphere is far smaller than the wavelength, and a value for a range is a mean over photon energy.", "These are the figures of the magnetic order that is given, and can change much with that order. The plasma energy and colour can be far off if the moments are false.", "The lowest plasmon is taken as the first energy at which ε₁ rises through zero with an ε₂ under 2, or under 5 if that zero is sharp.", "The remaining notes are on the crystal's structure and ground state.", "r²SCAN can give a metal moments that are too large, or that the real one lacks, and can choose the wrong order."], "values": {"unscreened_plasma_energy_of_free_electrons_eV": 5.56, "least_unscreened_plasma_energy_over_polarisations_eV": 5.37, "polarisation_of_plasmon_and_onset": "none, as they are those of the mean ε", "lowest_plasmon_eV": null, "interband_onset_eV": null, "reflectance_percent": {"450 nm": 63, "550 nm": 64, "633 nm": 62, "650 nm": 61}, "permittivity_at_633_nm": {"ε1": 15, "ε2": 44}, "interband_ε2": {"0.5 eV": 38, "0.75 eV": 37, "1 eV": 33, "1.25 eV": 28, "1.5 eV": 29, "2 eV": 44, "3 eV": 29, "5 eV": 10}, "colour_CIELAB": {"L*": 84, "a*": -1, "b*": 0, "C*": 1}, "sunlight_absorbed_by_an_opaque_piece_percent": 38, "daylight_through_a_10_nm_film_percent": 9, "width_of_hyperbolic_range_eV": 0.0, "absorption_of_a_small_sphere_in_water_um2_per_um3": {"400 to 700 nm": 7.0, "700 to 1350 nm": 3.6}, "mean_interband_ε2_from_800_to_2500_nm": 32}, "structure": {"cell": {"a": 3.76, "b": 3.858, "c": 3.868}, "sites": [["W", "1a", 0, 0, 0], ["Mn", "1g", 0, 0.5, 0.5], ["Rh", "1d", 0.5, 0, 0.5], ["Ir", "1f", 0.5, 0.5, 0]], "relaxed_in": "r²SCAN", "starting_structure": "a calculated one from the Alexandria database"}, "ground_state": {"method": "r²SCAN", "program": "dft", "energy_above_hull_meV_per_atom": 138, "magnetic_order": "ferrimagnetic"}, "notes_on_the_results": {"notes": ["The free electrons' plasma energy is 5.56 eV (5.8 along a, 5.4 along b and 5.5 along c). The mean ε₁ first rises through zero at 1.04 eV, but with an ε₂ of 34 that is too damped to count as a plasmon. The mean ε has no plasmon up to 24 eV.", "Up to 8 eV, the mean ε₂ of the transitions between bands has a local peak of 45 at 2.1 eV. It is already over 1 at 0.3 eV, the lowest energy that is looked at, so no onset is given.", "At 633 nm, depending on the polarisation, it reflects 60% along a, 64% along b and 62% along c, a contrast of 3 points by the unrounded values.", "The absorption of a small sphere of it in water has no strong, clear peak between 0.5 and 5 eV, but rises to 43 μm² per μm³ by 5 eV. The sphere's plasmon needs ε₁ near −3.5 and a small ε₂.", "From 2.20 eV to 2.64 eV, ε₁ is negative for one polarisation and positive for another, and that is the widest of several such stretches. But to count as hyperbolic it has to be larger in size than ε₂ in both, and no such range is 0.05 eV wide. Within that stretch it comes nearest at 2.47 eV, where ε is −0.35 + 35i along a, −3.0 + 37i along b and 3.0 + 37i along c."]}, "run_times": {"this_property": ["r²SCAN single point with independent-particle optics (4 atoms, 3,744 k-points, 1,872-point k-mesh for the optics, 73 bands, k·p interpolation between the k-points, spin-polarised): 74 s on 16 vCPUs (Intel Xeon)."]}}